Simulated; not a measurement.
{"formula": "Cr2IrC", "space_group": "R3m", "property": "Bader charges", "method": {"name": "r²SCAN, with Bader's analysis of the density", "program": "our DFT code", "known_error": "In our tests on over 100 crystals, our DFT code's and VASP's mean charges of an element differed by 0.01 e in the median, and by about 0.3 e at most, in perchlorates, where our DFT code's match a calculation with all the electrons."}, "notes": ["A Bader charge is not an oxidation state: in a salt it's usually smaller, and in an alloy it also counts how the atoms share the space.", "Our own script averages the atoms' charges, and gives any maximum of the density on a bond between two like atoms of a non-metal or metalloid to those atoms.", "Electrons between the atoms, as in an electride, count as an atom's unless the density has a maximum there.", "The values leave out spin–orbit coupling.", "The remaining notes are on the crystal's structure and ground state.", "r²SCAN puts the magnetic metals Cr, Fe and Co too low in energy beside many of their compounds, so one that has been made can seem unstable, most of all where that element is among its competing phases.", "r²SCAN can give a metal moments that are too large, or that the real one lacks, and can choose the wrong order."], "caution": "The crystal's structure or ground state is in some doubt; see the notes after the results.", "structure": {"cell": {"a": 2.774, "c": 19.538}, "sites": [["Cr", "3a", 0, 0, 0], ["Cr", "3a", 0, 0, 0.2169], ["Ir", "3a", 0, 0, 0.4434], ["C", "3a", 0, 0, 0.6056]], "relaxed_in": "r²SCAN", "starting_structure": "a calculated one from the Alexandria database"}, "values": {"mean_charges_e": {"Cr": 1.11, "Ir": -0.74, "C": -1.48}, "mean_basin_volumes_Å3": {"Cr": 8.6, "Ir": 17.4, "C": 8.9}}, "ground_state": {"method": "r²SCAN", "program": "our DFT code", "energy_above_hull_meV_per_atom": 57, "magnetic_order": "antiferromagnetic"}, "notes_on_the_results": {"notes": ["The remaining notes are on the crystal's structure and ground state.", "In its magnetic order, a distortion shifts atoms by up to 0.02 Å, which is averaged out in the structure that is given."]}, "run_times": {"this_property": ["Our DFT code, r²SCAN single point with Bader charges (8 atoms, 3,136 k-points, spin-polarised): 3.0 min on 16 vCPUs (AMD EPYC)."]}}